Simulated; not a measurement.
{"formula": "VIr", "space_group": "Cmmm", "property": "relaxed structure and ground state", "method": {"name": "revPBE", "program": "dft", "in_general": "The crystal is relaxed with density functional theory in a plane-wave PAW code, using revPBE, a GGA functional, with spin. DFT starts from a learned potential's guess (PET-MAD or PET-OMat) where that lies near the starting structure, and from the starting structure too where the guess goes far. A few collinear magnetic orders are tried wherever a moment survives, and the relaxation keeps the starting symmetry unless such an order lowers it. All this is at 0 K, for perfectly ordered crystals, without zero-point energy, spin–orbit coupling, a Hubbard U or long-range dispersion forces."}, "structure": {"cell": {"a": 5.838, "b": 6.78, "c": 2.824}, "sites": [["V", "4g", 0.2039, 0, 0], ["Ir", "4j", 0, 0.284, 0.5]], "relaxed_in": "revPBE", "starting_structure": "a measured one from the Crystallography Open Database", "before_relaxation": {"space_group": "Cmmm", "cell": {"a": 5.791, "b": 6.756, "c": 2.796}, "sites": [["V", "4g", 0.22, 0, 0], ["Ir", "4j", 0, 0.28, 0.5]]}}, "values": {"volume_Å3_per_atom": 13.98, "density_g_per_cm3": 14.45, "formation_energy_eV_per_atom": -0.529, "band_gap_eV": 0.0, "magnetic_order": "none"}, "measured": ["Measured at an unlisted temperature: a = 5.791 Å, b = 6.756 Å and c = 2.796 Å (Giessen and Grant, Acta Crystallographica 18, 1080, 1965; COD 2310206). The relaxed volume is 2.2% larger. In the measured cell, the relaxed fractional coordinates put every atom within 0.10 Å of its measured place."], "notes_on_the_results": {"notes": ["Relaxed VIr: space group Cmmm, 4 atoms in the primitive cell, 13.98 Å³ per atom, 14.45 g/cm³", "Neighbours: V has 3 V (1 at 2.38 and 2 at 2.82 Å) and 8 Ir at 2.67 Å. Ir has 8 V at 2.67 Å and 5 Ir (2 at 2.82, 1 at 2.93 and 2 at 2.96 Å).", "Formation energy: −0.529 eV per atom, from bcc V (space group Im-3m) and fcc Ir (space group Fm-3m).", "Magnetism: no moments. No lower state came from starting with parallel or opposed spins.", "Band gap (revPBE): none, so it is a metal. The density of states at the Fermi level, averaged over about 0.1 eV, is 0.65 per eV per atom."]}, "run_times": {"this_calculation": ["revPBE single point, 11 runs: from 4 s (4 atoms, 576 k-points, light settings) to 22 s (8 atoms, 288 k-points, spin-polarised, light settings) on 4 vCPUs (AMD EPYC), summing to 1.7 min.", "revPBE relaxation (4 atoms, 686 k-points, 6 steps): 10 s on 4 vCPUs (AMD EPYC).", "revPBE relaxation (4 atoms, 3,744 k-points, 6 steps): 9 s on 16 vCPUs (AMD EPYC).", "revPBE single point with band energies (4 atoms, 784 k-points, bands at 598 k-points): 14 s on 4 vCPUs (AMD EPYC).", "Together these used 11 vCPU-minutes."]}}